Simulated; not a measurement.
{"formula": "K2Zn2Be2Si3O11", "space_group": "Imma", "property": "spin–orbit splittings at the band edges", "method": {"name": "r²SCAN with spin–orbit coupling", "program": "dft", "known_error": "In our tests on 11 semiconductors with no atom heavier than tellurium, r²SCAN's split-off energies were typically 5% under the measured ones (in Carrier and Wei, arXiv:cond-mat/0403409), while its gaps are usually too narrow, and its spin splittings have had only one test against measurement (Sakano et al., arXiv:1205.3005)."}, "notes": ["The bands, and so the gap, were made self-consistent with spin–orbit coupling, with no atom moved.", "The crystal has an inversion, which with time reversal keeps every level twofold, so no band's spins are split.", "The remaining notes are on the crystal's structure and ground state.", "The gap in r²SCAN is typically 20 to 30% too narrow, by our tests."], "structure": {"cell": {"a": 6.754, "b": 9.63, "c": 14.974}, "sites": [["K", "4e", 0, 0.25, 0.0507], ["K", "4e", 0, 0.25, 0.6377], ["Zn", "8g", 0.25, 0.0995, 0.25], ["Be", "8f", 0.3255, 0, 0], ["Si", "4e", 0, 0.25, 0.4022], ["Si", "8h", 0, 0.0901, 0.8657], ["O", "4e", 0, 0.25, 0.8259], ["O", "8h", 0, 0.0092, 0.2243], ["O", "8h", 0, 0.1115, 0.464], ["O", "8i", 0.1974, 0.25, 0.3391], ["O", "16j", 0.1995, 0.0652, 0.9209]], "relaxed_in": "r²SCAN", "starting_structure": "a measured one from the Crystallography Open Database"}, "values": {"r²SCAN_gap_without_the_coupling_eV": 4.34, "r²SCAN_gap_with_the_coupling_eV": 4.34, "valence_top_at": "Γ", "conduction_bottom_at": "Γ", "valence_spin_splitting_meV": 0, "valence_spin_splitting_coefficient_α_eV_Å": 0, "conduction_spin_splitting_meV": 0, "conduction_spin_splitting_coefficient_α_eV_Å": 0}, "ground_state": {"method": "r²SCAN", "program": "dft", "energy_above_hull_meV_per_atom": 0, "magnetic_order": "none"}, "notes_on_the_results": {"notes": ["Without the coupling, neither edge is a threefold level that lies clear of the other bands, so no split-off energy is given."]}, "run_times": {"this_property": ["r²SCAN+SOC single point with band energies (40 atoms, 24 k-points, with a search for the band edges over many further k-points): 45 s on 16 vCPUs (AMD EPYC)."]}}